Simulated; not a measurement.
{"formula": "In2GeS4", "space_group": "Pnma", "property": "point defect", "of": {"defect": "As on Ge's site"}, "method": {"name": "HSE06 supercell at one k-point, with the atoms held where r²SCAN left them after a search in PBEsol, and corrected for its size", "program": "VASP 6.6.1, with our DFT code for the band gap and the permittivities, and pydefect 0.10.1 for the correction"}, "notes": ["Charges from +1 to −1 were calculated, in a supercell of 84 atoms whose images lie 11.7 Å apart. There, at one mean-value k-point, away from Γ, VASP relaxed eleven defect structures with PBEsol, and then, with r²SCAN, the best at each charge that the defect held. A relaxation stops, often at its first step in the second functional, once it is predicted to gain under 4 meV more in the first or 8 meV in the second, and that gain is counted. One that runs out of steps may have up to 50 meV left. The size correction (after Kumagai and Oba) uses a static permittivity of 13 to 21 by axis.", "Only the nearest neighbours are listed, so longer bonds may be left out."], "values": {"host_band_gap_eV": 1.29, "stable_charges": [1, 0], "transition_levels": [{"charges": "+1/0", "above_valence_band_eV": 1.24, "below_conduction_band_eV": 0.05}]}, "structure": {"cell": {"a": 12.707, "b": 3.891, "c": 12.839}, "sites": [["In", "4c", 0.0711, 0.25, 0.0955], ["In", "4c", 0.1247, 0.25, 0.6371], ["Ge", "4c", 0.3189, 0.25, 0.8662], ["S", "4c", 0.0889, 0.25, 0.4478], ["S", "4c", 0.265, 0.25, 0.1877], ["S", "4c", 0.3803, 0.25, 0.4741], ["S", "4c", 0.4673, 0.25, 0.7421]], "relaxed_in": "r²SCAN", "starting_structure": "a guess, made by putting other elements into another crystal's structure, and relaxing or resizing it with learned potentials"}, "ground_state": {"method": "r²SCAN", "program": "our DFT code", "energy_above_hull_meV_per_atom": 43, "magnetic_order": "none"}, "notes_on_the_results": {"notes": ["VASP then ran HSE06 on three of the defect's structures and on the perfect cell, with the atoms held. Those are the states that were stable in r²SCAN or might become so, and the hybrid hasn't tested any other charge. The valence-band top is the perfect cell's highest level, moved by r²SCAN's step from its k-point to the true top, and the gap of 1.3 eV is HSE06's by our DFT code.", "As the Fermi level rises through the gap, the defect's charge goes from +1 to 0. (+1/0) lies 1.24 eV above the valence-band top and 0.05 eV below the conduction-band bottom. No negative state was found to be stable in the gap (though the crossing (0/−1) lies only 0.13 eV inside the conduction band).", "Counting from the valence-band top, the study from r²SCAN's energies, in the same gap, has (+1/0) at 1.16 eV.", "At a charge of +1, it has 3 S at 2.31 to 2.36 Å, where Ge had 3 S at 2.47 to 2.50 Å. At a charge of 0, with one unpaired electron and 70% of the atoms' spin on one As, it has 2 S at 2.35 Å, where Ge had 3 S at 2.47 to 2.50 Å (of which 1 S is now 3.15 Å away), and lies 0.6 Å off the site.", "The remaining notes are on the crystal's structure and ground state.", "At its size, the gap in r²SCAN is typically 20 to 40% too narrow, by our tests, and can be under half the real one."], "on_the_method": {"known_error": "Twenty donors' levels were 0.13 eV from measured ones on average, but the eight deeper than 0.1 eV were 0.3 off and the worst 1.2."}}, "run_times": {"this_property": ["Our DFT code, r²SCAN single point (28 atoms, 20 k-points): 21 s on 4 vCPUs (AMD EPYC).", "Our DFT code, HSE06 single point (28 atoms, 24 k-points): 3.4 min on 32 vCPUs (AMD EPYC).", "Our DFT code, r²SCAN single point with band energies (28 atoms, 32 k-points, bands at 4 k-points): 24 s on 4 vCPUs (AMD EPYC).", "Our DFT code, r²SCAN DFPT Γ-point phonons, permittivity and Born charges with their ground state (28 atoms, 40 k-points, 176-point k-mesh for the density and further k-points of its own for the field's response): 5.3 min on 16 vCPUs (AMD EPYC).", "pydefect, finite-size charge corrections, 15 runs: 2 to 4 s each on 4 vCPUs (Intel Xeon), summing to 37 s.", "Its runs, timed or not, include those on the perfect crystal, and the semilocal search for the defect's structures."]}}